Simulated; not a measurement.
{"formula": "BaHgS2", "space_group": "Pmc2_1", "property": "relaxed structure and ground state", "method": {"name": "PBE+D3", "program": "dft", "in_general": "The crystal is relaxed with density functional theory in a plane-wave PAW code, using PBE+D3, with spin. That is PBE, a GGA functional, with the D3(BJ) correction for dispersion forces. DFT starts from a learned potential's guess (PET-MAD or PET-OMat) where that lies near the starting structure, and from the starting structure too where the guess goes far. A few collinear magnetic orders are tried wherever a moment survives, and the relaxation keeps the starting symmetry unless such an order lowers it. All this is at 0 K, for perfectly ordered crystals, without zero-point energy, spin–orbit coupling or a Hubbard U."}, "values": {"volume_Å3_per_atom": 27.58, "density_g_per_cm3": 6.05, "formation_energy_eV_per_atom": -1.255, "band_gap_eV": 1.19, "least_direct_gap_eV": 1.23, "magnetic_order": "none"}, "structure": {"cell": {"a": 4.203, "b": 14.342, "c": 7.32}, "sites": [["Ba", "2a", 0, 0.1018, 0], ["Ba", "2a", 0, 0.3912, 0.3235], ["Hg", "2b", 0.5, 0.1426, 0.5046], ["Hg", "2b", 0.5, 0.352, 0.8401], ["S", "2a", 0, 0.2249, 0.6189], ["S", "2b", 0.5, 0.0159, 0.2743], ["S", "2b", 0.5, 0.2615, 0.11], ["S", "2b", 0.5, 0.47, 0.6145]], "relaxed_in": "PBE+D3", "starting_structure": "a measured one from the Crystallography Open Database", "before_relaxation": {"space_group": "Pmc2_1", "cell": {"a": 4.217, "b": 14.409, "c": 7.335}, "sites": [["Ba", "2a", 0, 0.102, 0], ["Ba", "2a", 0, 0.391, 0.3233], ["Hg", "2b", 0.5, 0.1409, 0.5019], ["Hg", "2b", 0.5, 0.351, 0.8359], ["S", "2a", 0, 0.222, 0.6129], ["S", "2b", 0.5, 0.0164, 0.2757], ["S", "2b", 0.5, 0.2628, 0.1047], ["S", "2b", 0.5, 0.4682, 0.6138]]}}, "measured": ["Measured at an unlisted temperature: a = 4.217 Å, b = 14.409 Å and c = 7.335 Å (Wu et al., Inorganic Chemistry, 2015; COD 4342638). The relaxed volume is 1.0% smaller. In the measured cell, the relaxed fractional coordinates put every atom within 0.05 Å of its measured place."], "notes_on_the_results": {"notes": ["Relaxed BaHgS₂: space group Pmc2_1, 16 atoms in the primitive cell, 27.58 Å³ per atom, 6.05 g/cm³", "Neighbours: Ba1 has 7 S (4 at 3.16, 2 at 3.21 and 1 at 3.30 Å). Ba2 has 7 S at 3.20 to 3.27 Å. Hg1 has 4 S (1 at 2.48, 2 at 2.55 and 1 at 3.01 Å) [HgS₄, with angles of 84, 98, 111 and 124°; 1 more S at 3.35 Å]. Hg2 has 5 S (2 at 2.36, 2 at 3.22 and 1 at 3.25 Å, the nearest two 168° apart). S1 has 4 Hg (2 at 2.55 and 2 at 3.22 Å, the nearest two 111° apart) and 2 Ba at 3.22 and 3.30 Å. S2 and S4 have 2 Hg (1 at 2.36 to 2.48 and 1 at 3.01 to 3.25 Å) and 4 Ba at 3.16 to 3.27 Å. S3 has 1 Hg at 2.36 Å and 4 Ba at 3.21 Å. The shortest Hg–Hg distance is 3.88 Å.", "Formation energy: −1.255 eV per atom, from bcc Ba (space group Im-3m), bcc Hg (space group Im-3m; PBE+D3 puts this form 10 meV per atom lower than α-Hg) and orthorhombic S₈ (space group Fddd).", "Magnetism: no moments survive from a start with parallel spins.", "Band gap (PBE+D3): 1.19 eV, indirect, from a point near k = (0.05, 0, 0) to the zone-boundary point k = (0, 0.5, 0). At their nearest, the two edges' k-points lie 0.23 Å⁻¹ apart. The least direct gap is 1.23 eV, at the zone-boundary point k = (0, 0.5, 0). Here k is in the reciprocal axes of the conventional cell."]}, "run_times": {"this_calculation": ["PBE+D3 single point, 2 runs (16 atoms): 17 s (24 k-points, spin-polarised) and 20 s (84 k-points) on 4 vCPUs (AMD EPYC).", "PBE+D3 relaxation (16 atoms, 24 k-points, 6 steps): 19 s on 4 vCPUs (AMD EPYC).", "PBE+D3 single point with band energies, 3 runs (16 atoms, 24 k-points): from 11 s (bands at 8 k-points) to 24 s (bands at 44 k-points) on 4 vCPUs (AMD EPYC), summing to 46 s.", "s-dftd3, D3 dispersion energies at several volumes (16 atoms): 1 s on 4 vCPUs (AMD EPYC).", "Together these used 6.9 vCPU-minutes."]}}